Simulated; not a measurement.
{"formula": "BaSnGe3O9", "space_group": "P-6c2", "property": "surface energy and band edges", "of": {"face": "(1 0 -1 2)", "terminations": ["O, with O at 1.10 Å, half a plane of O at 1.44 Å and Ge at 1.63 Å beneath it as cut", "half a plane of O, with Ge at 1.64 Å beneath it as cut"]}, "method": {"name": "r²SCAN on a slab", "program": "dft"}, "notes": ["The cut isn't flat, but goes round some atoms.", "The slab's two sides differ, so its energy and stress are their means, and any pair of numbers is in the order of the terminations.", "The slab is bare and stoichiometric. A learned potential (PET-OMat) chose its cut.", "The values leave out spin–orbit coupling.", "The remaining notes are on the crystal's structure and ground state.", "The gap in r²SCAN is typically 20 to 30% too narrow, by our tests."], "caution": "Some of these results are doubtful; see the notes after them.", "values": {"mean_surface_energy_J_per_m2": null, "ionisation_energy_eV": null, "electron_affinity_eV": null}, "structure": {"cell": {"a": 6.927, "c": 10.302}, "sites": [["Ba", "2a", 0, 0, 0], ["Sn", "2c", "1/3", "2/3", 0], ["Ge", "6k", 0.4453, 0.0389, 0.25], ["O", "6k", 0.3979, 0.268, 0.25], ["O", "12l", 0.0989, 0.4092, 0.1091]], "relaxed_in": "r²SCAN", "starting_structure": "a measured one from the Crystallography Open Database", "slab": {"atoms": 140, "thickness_A": 19.5, "surface_cell": {"a": 6.93, "b": 15.81, "gamma": 90.0}}}, "ground_state": {"method": "r²SCAN", "program": "dft", "energy_above_hull_meV_per_atom": 7, "magnetic_order": "none"}, "notes_on_the_results": {"notes": ["As cut, the slab has an electric field inside, from a polar cut or from charge that passes between its sides, and it wasn't relaxed. Another termination of this face needn't have one. Such a field tilts a slab's levels, and makes its energy depend on its thickness. So its figures are unreliable, and none is given as a value.", "The cut breaks 5.5 Ba–O (2.80 Å) and 5.5 Sn–O (2.05 Å) bonds per nm², besides 5.5 Ba–O (3.54 Å) contacts, for the two new faces together."], "on_the_method": {"known_error": "None applies, since it gives no value."}}, "run_times": {"this_property": ["The learned potential PET-OMat, first guess at the structure, which DFT may not use (28 atoms): 12 s on 4 vCPUs (Intel Xeon).", "The learned potential PET-OMat, screening and relaxations of candidate slabs, 4 runs: from 3.8 min (at most 128 atoms, 1 face) to 16 min (at most 128 atoms, 9 faces) on 16 vCPUs (AMD EPYC), summing to 37 min.", "r²SCAN relaxation in a fixed cell, 8 runs (cell with vacuum): from 99 s (84 atoms, 6 k-points, 8 steps) to 14 min (168 atoms, 12 k-points, 9 steps) on 16 vCPUs (AMD EPYC), summing to 42 min.", "r²SCAN single point, 6 runs: from 33 s (28 atoms, 36 k-points) to 4.9 min (28 atoms, 528 k-points) on 4 vCPUs, summing to 11 min.", "r²SCAN single point, 17 runs: from 21 s (56 atoms, 20 k-points) to 14 min (168 atoms, 24 k-points, cell with vacuum) on 16 vCPUs (AMD EPYC), summing to 72 min.", "r²SCAN single point with band energies, 3 runs (cell with vacuum): from 5.5 min (168 atoms, 4 k-points, bands at 12 k-points) to 18 min (168 atoms, 24 k-points, bands at 14 k-points) on 16 vCPUs (AMD EPYC), summing to 33 min.", "r²SCAN single point with band energies (28 atoms, 18 k-points, bands at 1 k-point): 18 s on 4 vCPUs (AMD EPYC).", "HSE06 single point with band energies (28 atoms, 18 k-points, bands at 1 k-point): 37 s on 16 vCPUs (AMD EPYC).", "HSE06 single point (84 atoms, 6 k-points, cell with vacuum): 9.7 min on 16 vCPUs (AMD EPYC).", "Together these used 53 vCPU-hours.", "These runs were for 5 cuts of its faces together."]}}